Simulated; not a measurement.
{"formula": "Mg5Pd6Pt", "space_group": "Immm", "property": "electric field gradients and quadrupole couplings", "method": {"name": "r²SCAN", "program": "our DFT code", "known_error": "These runs use's own PAW data, which differ from the ground state's."}, "notes": ["The gradients are for atoms at rest. Vzz is the tensor's principal value of largest size. A coupling is the size of eQVzz/h, for the isotope's tabulated quadrupole moment Q (Stone, IAEA, INDC(NDS)-0833, 2021). A site's number counts its element's sites in the structure's order.", "Spin–orbit coupling is left out, which can move the gradients at and beside Pt. In our tests it moved some heavy elements' by next to nothing, and Bi's in Bi₂Se₃ by over half.", "We haven't compared a gradient at Pt with measurement, so the known error doesn't cover it."], "caution": "Some of these results are doubtful; see the notes after them.", "structure": {"cell": {"a": 4.21, "b": 7.059, "c": 12.496}, "sites": [["Mg", "2a", 0, 0, 0], ["Mg", "4i", 0, 0, 0.3518], ["Mg", "4j", 0.5, 0, 0.1738], ["Pd", "4h", 0, 0.2728, 0.5], ["Pd", "8l", 0, 0.2386, 0.1683], ["Pt", "2d", 0.5, 0, 0.5]], "relaxed_in": "r²SCAN", "starting_structure": "a calculated one from the Alexandria database"}, "values": {"sites": {"Mg1": {"Vzz_1e21_V_per_m2": 0.8, "asymmetry": 0.82, "isotope": "25Mg", "quadrupole_coupling_size_MHz": 3.87, "highest_NQR_line_MHz": 1.05}, "Mg2": {"Vzz_1e21_V_per_m2": 0.3, "asymmetry": 0.52, "isotope": "25Mg", "quadrupole_coupling_size_MHz": 1.45, "highest_NQR_line_MHz": 0.414}, "Mg3": {"Vzz_1e21_V_per_m2": -0.41, "asymmetry": 0.51, "isotope": "25Mg", "quadrupole_coupling_size_MHz": 1.95, "highest_NQR_line_MHz": 0.56}, "Pd1": {"Vzz_1e21_V_per_m2": -5.43, "asymmetry": 0.38, "isotope": "105Pd", "quadrupole_coupling_size_MHz": 86.7, "highest_NQR_line_MHz": 25.3}, "Pd2": {"Vzz_1e21_V_per_m2": 6.39, "asymmetry": 0.68, "isotope": "105Pd", "quadrupole_coupling_size_MHz": 102, "highest_NQR_line_MHz": 28.5}, "Pt": {"Vzz_1e21_V_per_m2": -7.3, "asymmetry": 0.26, "Vzz_axis": "along b"}}}, "ground_state": {"method": "r²SCAN", "program": "our DFT code", "energy_above_hull_meV_per_atom": 27, "magnetic_order": "none"}, "notes_on_the_results": {"notes": ["By Löwdin's projections in our DFT code, Pt's d orbitals hold 9.33 electrons, and dxy + dx²−y² − (dxz + dyz)/2 − dz² is +0.06, with z along the axis of Vzz. These counts move charge from anions to cations, so they compare only between sites with like neighbours, and to about 0.03 electron. A positive imbalance makes Vzz more positive, but uneven p orbitals, which aren't counted, often outweigh it.", "The gradient at Pd1, Pd2 and Pt is what is left of large parts that cancel. In our repeats of gradients over 0.3 × 10²¹ V/m² that passed our other checks, our DFT code's and VASP's sizes differed by over a quarter at 3 of 36 sites of Pd.", "At Mg1, Mg2, Mg3, Pd1 and Pd2, a coarser mesh of k-points may change the gradient by up to a quarter, or by 0.04 × 10²¹ V/m² where it is small.", "Where the asymmetry is near 1, Vzz's sign and axis say little."]}, "run_times": {"this_property": ["Our DFT code, r²SCAN single point with electric field gradients (12 atoms, 1,080 k-points): 51 s on 4 vCPUs (Intel Xeon).", "Our DFT code, r²SCAN single point with electric field gradients on a coarser k-mesh as a check (12 atoms, 480 k-points): 78 s on 4 vCPUs (Intel Xeon).", "Our DFT code, r²SCAN single point (12 atoms, 480 k-points): 41 s on 4 vCPUs (AMD EPYC).", "Together these used 11 vCPU-minutes."]}}